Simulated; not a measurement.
{"material": "amorphous SiO₂/largely crystalline HfO₂ with an oxide layer of Be, at 10.9×10¹⁴ cations/cm²", "family": "thinner and thicker dipole layers between amorphous silica and largely crystalline hafnia", "design": {"dopant": "Be", "codopant": null, "share": 50, "cations": 12}, "added_cations_1e14_per_cm2": {"Be": 10.88}, "method": "Learned potentials made this structure. NEP89 quenched the two films, and PET-MAD relaxed them, and then, with every mass set to 25 u, melted the middle of the stack at 5000 K, held it at 3200 K for 4.5 ps, cooled it to 1400 K in 9 ps and then to 100 K, and relaxed it. r²SCAN at 500 eV (PAW, Γ point, dipole correction) then relaxed it for up to 12 steps, towards 0.12 eV/Å. Atoms tagged 0 stayed where the potentials put them, and those tagged 2 moved as one body. The undoped stacks' and crystalline oxides' values were calculated beforehand in the DFT code, with the same PAW files. A threshold shift is the vacuum step of a blank, which is the same stack with a layer of HfO₂, less this stack's. The blank's layer has as many cations as this one. What HSE06 adds to the blank is taken from a blank with eight. No cell was tested for whether bonds still join the silica to the hafnia.", "check_against_measurements": "At this dose the method failed its check. With La, Al and Y, mean shifts from the blank were 0.37 V off, where predicting no shift gives 0.29, though the three came out in the measured order. From the stack with no layer, which wasn't the check's zero, they were 0.20 V off. The measured values were interpolated or scaled from other doses, and the other elements and quantities are unchecked at this one. No measured shift was compared for Be.", "limits": "There is no silicon channel, gate metal or fixed charge, and the layer was put at the interface by hand. The potentials have no explicit long-range electrostatics. PET-MAD's energies favour large dipoles more than r²SCAN's do, so it probably exaggerates differences between layers. The slab's free faces can set its gap. The melt's height is fixed by an assumed volume for each oxide, which the added thickness mostly repeats.", "note": "This is one small glass. Its step scatters from glass to glass by 0.6 to 1.2 V, depending on the layer, so only the mean of many is a prediction. A state's shares are as the DFT code divides it among the atoms, and another division would give other shares.", "zero_of_the_shifts": "The blank only adds HfO₂ to HfO₂, which should shift nothing, yet its vacuum step lies 0.41 ± 0.05 V from that of the stack with no layer, for an unknown cause. So the zero of these shifts is unsure by about that much, and those from the blank were mostly more negative than the measured ones. This layer's mean shift is negative from the blank and positive from the stack with no layer, so the calculation doesn't show which way it moves a threshold.", "threshold_shift_of_all_cells_V": {"mean": -0.054, "standard_error": 0.084, "cells": 128, "mean_from_the_stack_with_no_layer": 0.356}, "r2SCAN": {"vacuum_step_hafnia_less_silica_eV": -1.326, "slab_gap_eV": 4.436, "highest_filled_state_shares": {"Si": 0.0, "O": 0.95, "Hf": 0.04, "Be": 0.01}, "lowest_empty_state_shares": {"Si": 0.0, "O": 0.39, "Hf": 0.6, "Be": 0.01}, "threshold_shift_V": -0.127, "largest_force_left_eV_per_angstrom": 0.082, "dopants": {"Be": {"effective_coordination_number": 3.16, "oxygen_bond_angstrom": 1.568, "share_of_its_oxygens_on_Si": 0.32, "share_of_its_oxygens_on_Hf": 0.68}}, "Si_O_Si_bridges": 42, "oxygens_on_one_Si": 12, "O_O_bonds": 0}, "structure_from_the_learned_potentials": {"cell_angstrom": [10.5, 10.5, 28.0], "elements": "Si O O O O Si O Si O O O O O O O O Si O O O O Si Si O Si Si Si Si O O O O O O O O O Si O O O Si Si O O O Si O Si Si Si Si O O Si O O O O O O O Si Si O O Si Si O Si O O O O O O O Hf O O O O O O Hf Hf Hf Hf Hf Hf Hf O O Hf Hf Hf Hf Hf Hf Hf Hf Hf Hf O O O O O Hf O O O Hf O O Hf O O O O O O O O O O O O O Hf O O Hf O O O O O Hf O O O O O O Be Be Be Be O O O O O O Be Be Be O O O Be O Be Be O Be Be", "tags": "000001100110010111111111100010001000000110111110011101001001010011111110221112121112121112222121111112212212211121221112221222122211222211122112111111111111111111111111", "positions_angstrom": [[9.438, 1.567, 7.333], [3.667, 6.087, 7.492], [10.252, 8.343, 5.712], [7.912, 2.169, 7.486], [0.241, 3.894, 8.614], [9.2, 9.98, 11.53], [2.034, 4.224, 12.32], [0.986, 3.529, 7.241], [6.335, 0.138, 7.247], [5.884, 5.686, 11.895], [5.326, 0.322, 11.558], [3.45, 8.221, 9.016], [4.907, 9.695, 5.356], [1.529, 2.377, 10.372], [9.073, 8.654, 8.212], [4.03, 3.131, 10.915], [3.053, 7.595, 13.51], [7.851, 0.206, 10.86], [0.395, 5.527, 10.879], [6.245, 1.946, 15.098], [2.177, 5.307, 15.549], [6.086, 6.902, 10.817], [8.2, 3.388, 11.883], [2.612, 1.653, 12.57], [9.986, 4.868, 9.698], [6.342, 1.71, 7.602], [2.511, 9.424, 8.426], [1.383, 8.343, 5.916], [9.158, 9.736, 13.125], [2.467, 2.821, 7.363], [5.47, 8.047, 7.296], [5.261, 2.635, 6.786], [1.376, 2.608, 14.686], [9.355, 0.16, 6.552], [1.267, 4.969, 6.566], [10.402, 2.577, 6.477], [9.43, 6.233, 8.952], [3.481, 10.419, 5.767], [10.253, 1.352, 8.727], [1.834, 10.359, 9.521], [5.159, 6.468, 9.569], [2.72, 5.62, 6.246], [2.571, 2.879, 11.512], [8.988, 2.261, 12.694], [6.06, 1.582, 9.23], [5.827, 8.266, 11.611], [1.124, 5.569, 12.313], [7.583, 8.795, 5.967], [6.082, 9.27, 6.432], [6.499, 1.088, 10.709], [5.221, 9.466, 12.505], [8.888, 7.673, 9.499], [2.229, 6.995, 5.482], [10.456, 0.43, 11.187], [9.071, 9.065, 6.623], [2.196, 9.582, 5.197], [1.33, 0.017, 14.255], [1.453, 8.596, 7.522], [3.56, 4.339, 5.579], [7.474, 7.154, 10.074], [3.37, 10.364, 7.408], [9.469, 8.555, 10.739], [4.518, 7.212, 8.305], [3.714, 2.834, 6.266], [5.0, 3.685, 13.289], [7.838, 4.561, 12.902], [2.205, 1.342, 14.091], [5.316, 5.308, 13.386], [8.863, 3.94, 10.484], [0.769, 1.014, 9.942], [6.701, 2.618, 11.452], [3.457, 1.497, 5.336], [0.345, 9.843, 20.776], [3.85, 2.069, 20.985], [6.751, 4.014, 16.934], [8.988, 8.602, 18.948], [5.644, 0.651, 19.286], [7.348, 0.597, 22.365], [5.31, 3.324, 19.095], [7.344, 9.842, 20.778], [9.173, 0.628, 18.926], [3.975, 7.925, 17.572], [8.367, 9.287, 16.402], [5.596, 7.004, 22.796], [7.246, 4.983, 18.685], [3.848, 0.595, 22.364], [9.431, 1.831, 17.371], [7.28, 10.145, 18.623], [10.11, 9.87, 14.924], [2.096, 8.434, 21.261], [9.097, 3.187, 21.281], [9.095, 4.561, 22.75], [2.098, 1.747, 22.8], [9.169, 7.362, 17.103], [5.597, 8.434, 21.261], [0.266, 9.736, 18.624], [0.482, 4.218, 15.356], [3.725, 4.816, 18.822], [6.902, 0.002, 15.474], [2.263, 7.106, 16.788], [4.147, 9.797, 18.516], [7.346, 5.853, 22.375], [3.846, 5.854, 22.375], [5.808, 8.584, 19.128], [9.096, 7.002, 22.796], [5.595, 9.808, 22.728], [8.884, 1.044, 15.19], [2.094, 4.561, 22.75], [5.598, 3.185, 21.282], [3.719, 8.939, 12.857], [9.058, 3.393, 18.972], [0.266, 0.342, 16.924], [0.346, 5.853, 22.374], [0.412, 3.237, 17.152], [3.845, 4.593, 20.796], [0.347, 0.597, 22.364], [6.983, 6.792, 17.137], [4.31, 3.345, 15.813], [8.396, 6.166, 15.004], [0.346, 4.595, 20.794], [5.596, 4.562, 22.749], [7.347, 4.595, 20.795], [2.2, 9.355, 19.062], [0.347, 2.072, 20.985], [9.099, 9.806, 22.729], [2.095, 7.003, 22.794], [2.132, 3.536, 19.19], [3.847, 7.317, 20.979], [0.346, 7.316, 20.977], [9.097, 8.432, 21.261], [0.054, 5.526, 13.603], [7.41, 1.44, 17.282], [2.098, 3.186, 21.281], [9.098, 1.746, 22.803], [7.346, 7.316, 20.978], [7.349, 2.071, 20.986], [5.518, 5.971, 19.051], [4.249, 5.379, 16.911], [0.299, 4.676, 18.606], [5.6, 1.746, 22.803], [2.098, 9.808, 22.729], [9.001, 5.956, 18.688], [10.153, 7.894, 15.081], [3.842, 9.842, 20.776], [3.666, 1.286, 14.863], [5.226, 3.261, 11.772], [5.446, 4.544, 16.226], [7.024, 6.277, 15.68], [4.922, 1.872, 18.72], [0.587, 8.135, 17.431], [6.074, 9.708, 13.861], [1.9, 6.978, 12.518], [10.496, 5.728, 16.753], [2.564, 7.924, 14.997], [5.814, 9.92, 16.991], [6.777, 2.557, 16.428], [5.495, 7.311, 18.133], [9.72, 6.677, 14.349], [9.023, 3.562, 15.062], [6.024, 5.381, 14.885], [2.049, 5.958, 18.524], [3.797, 1.859, 16.31], [4.112, 6.346, 13.599], [8.944, 2.242, 14.203], [3.414, 4.603, 15.896], [3.842, 1.288, 17.704], [8.27, 4.717, 14.329], [4.878, 2.528, 14.525]]}, "structure_after_r2SCAN": {"cell_angstrom": [10.5, 10.5, 28.0], "elements": "Si O O O O Si O Si O O O O O O O O Si O O O O Si Si O Si Si Si Si O O O O O O O O O Si O O O Si Si O O O Si O Si Si Si Si O O Si O O O O O O O Si Si O O Si Si O Si O O O O O O O Hf O O O O O O Hf Hf Hf Hf Hf Hf Hf O O Hf Hf Hf Hf Hf Hf Hf Hf Hf Hf O O O O O Hf O O O Hf O O Hf O O O O O O O O O O O O O Hf O O Hf O O O O O Hf O O O O O O Be Be Be Be O O O O O O Be Be Be O O O Be O Be Be O Be Be", "tags": "000001100110010111111111100010001000000110111110011101001001010011111110221112121112121112222121111112212212211121221112221222122211222211122112111111111111111111111111", "positions_angstrom": [[9.438, 1.567, 7.333], [3.667, 6.087, 7.492], [10.252, 8.343, 5.712], [7.912, 2.169, 7.486], [0.241, 3.894, 8.614], [9.241, 9.99, 11.504], [2.17, 4.275, 12.181], [0.986, 3.529, 7.241], [6.335, 0.138, 7.247], [6.05, 5.696, 11.78], [5.383, 0.371, 11.504], [3.45, 8.221, 9.016], [4.907, 9.695, 5.356], [1.577, 2.4, 10.301], [9.073, 8.654, 8.212], [4.13, 3.237, 10.73], [3.149, 7.658, 13.322], [7.904, 0.209, 10.81], [0.45, 5.538, 10.797], [6.456, 1.989, 14.869], [2.411, 5.328, 15.349], [6.129, 6.933, 10.729], [8.268, 3.393, 11.81], [2.821, 1.703, 12.39], [10.0, 4.881, 9.663], [6.342, 1.71, 7.602], [2.511, 9.424, 8.426], [1.383, 8.343, 5.916], [9.181, 9.782, 13.101], [2.467, 2.821, 7.363], [5.47, 8.047, 7.296], [5.261, 2.635, 6.786], [1.542, 2.616, 14.479], [9.355, 0.16, 6.552], [1.267, 4.969, 6.566], [10.402, 2.577, 6.477], [9.43, 6.233, 8.952], [3.481, 10.419, 5.767], [10.253, 1.352, 8.727], [1.855, 10.368, 9.516], [5.16, 6.446, 9.544], [2.72, 5.62, 6.246], [2.692, 2.936, 11.354], [9.114, 2.275, 12.562], [6.076, 1.591, 9.216], [5.856, 8.294, 11.507], [1.253, 5.608, 12.174], [7.583, 8.795, 5.967], [6.082, 9.27, 6.432], [6.567, 1.109, 10.671], [5.287, 9.502, 12.408], [8.926, 7.683, 9.484], [2.229, 6.995, 5.482], [10.506, 0.425, 11.164], [9.071, 9.065, 6.623], [2.196, 9.582, 5.197], [1.517, 0.036, 14.026], [1.453, 8.596, 7.522], [3.56, 4.339, 5.579], [7.466, 7.231, 9.941], [3.37, 10.364, 7.408], [9.494, 8.538, 10.75], [4.518, 7.212, 8.305], [3.714, 2.834, 6.266], [5.083, 3.756, 13.143], [7.935, 4.552, 12.845], [2.398, 1.364, 13.898], [5.425, 5.373, 13.248], [8.867, 3.964, 10.408], [0.8, 1.032, 9.92], [6.773, 2.638, 11.393], [3.457, 1.497, 5.336], [0.618, 9.88, 20.539], [4.122, 2.106, 20.747], [6.979, 4.074, 16.689], [9.267, 8.638, 18.749], [5.91, 0.7, 19.07], [7.621, 0.634, 22.127], [5.579, 3.369, 18.859], [7.616, 9.88, 20.54], [9.429, 0.673, 18.703], [4.236, 7.963, 17.338], [8.589, 9.358, 16.275], [5.868, 7.041, 22.558], [7.465, 5.009, 18.469], [4.12, 0.632, 22.126], [9.663, 1.893, 17.165], [7.543, 10.2, 18.39], [10.34, 9.908, 14.814], [2.369, 8.471, 21.023], [9.369, 3.224, 21.043], [9.367, 4.598, 22.512], [2.37, 1.784, 22.563], [9.387, 7.405, 16.918], [5.869, 8.471, 21.023], [0.528, 9.784, 18.397], [0.716, 4.251, 15.167], [3.965, 4.88, 18.609], [7.129, 0.036, 15.25], [2.503, 7.153, 16.605], [4.416, 9.836, 18.282], [7.618, 5.89, 22.137], [4.118, 5.891, 22.137], [6.079, 8.629, 18.886], [9.368, 7.04, 22.558], [5.867, 9.845, 22.49], [9.128, 1.091, 15.045], [2.367, 4.598, 22.512], [5.87, 3.222, 21.044], [3.763, 9.036, 12.707], [9.307, 3.432, 18.753], [0.521, 0.403, 16.707], [0.618, 5.89, 22.136], [0.669, 3.282, 16.956], [4.117, 4.63, 20.558], [0.62, 0.634, 22.126], [7.172, 6.878, 16.941], [4.523, 3.37, 15.661], [8.564, 6.174, 14.86], [0.618, 4.632, 20.556], [5.868, 4.599, 22.511], [7.619, 4.632, 20.557], [2.462, 9.384, 18.812], [0.619, 2.109, 20.747], [9.372, 9.843, 22.491], [2.368, 7.04, 22.556], [2.404, 3.578, 18.95], [4.119, 7.354, 20.741], [0.618, 7.354, 20.739], [9.369, 8.469, 21.023], [0.213, 5.564, 13.474], [7.64, 1.512, 17.063], [2.371, 3.223, 21.043], [9.37, 1.783, 22.565], [7.618, 7.353, 20.74], [7.621, 2.108, 20.748], [5.764, 6.02, 18.846], [4.466, 5.434, 16.708], [0.545, 4.728, 18.386], [5.872, 1.783, 22.565], [2.37, 9.845, 22.491], [9.221, 5.983, 18.463], [10.293, 7.932, 14.887], [4.114, 9.879, 20.538], [3.852, 1.328, 14.677], [5.31, 3.353, 11.618], [5.651, 4.593, 16.038], [7.187, 6.348, 15.499], [5.184, 1.91, 18.505], [0.813, 8.196, 17.189], [6.169, 9.689, 13.743], [2.016, 7.027, 12.323], [10.746, 5.781, 16.549], [2.658, 7.968, 14.808], [6.039, 9.99, 16.755], [7.012, 2.609, 16.19], [5.772, 7.355, 17.902], [9.866, 6.702, 14.194], [9.242, 3.585, 14.931], [6.143, 5.484, 14.721], [2.277, 6.02, 18.34], [4.008, 1.888, 16.124], [4.249, 6.451, 13.386], [9.165, 2.276, 14.064], [3.629, 4.624, 15.727], [4.09, 1.322, 17.51], [8.463, 4.726, 14.226], [5.065, 2.575, 14.344]]}, "run_times": ["melt and quench of 2 cells with the learned potential PET-MAD, 64 runs (168 atoms): 2,757 to 4,748 s each on 4 vCPUs (AMD EPYC, Intel Xeon).", "r²SCAN relaxation, 128 runs (168 atoms): 110 to 756 s each on 16 vCPUs (AMD EPYC, Intel Xeon).", "HSE06 single point, 4 runs (168 atoms): 396 to 638 s each on 16 vCPUs (AMD EPYC, Intel Xeon)."]}